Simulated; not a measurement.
{"formula": "PuBr2Cl4", "space_group": "C2/m", "property": "orbital make-up of the electronic states", "method": {"name": "r²SCAN+rVV10, with Löwdin's projections of the states", "program": "our DFT code", "known_error": "In our tests on 61 crystals, our DFT code and VASP agreed within 0.05 eV on a centre and 1 point on a share nine times in ten, but another choice of orbitals often changes a share by 10 to 60% of itself, and typically moves a centre by 0.1 eV, or by 0.3 for an early metal's d and 0.7 for a metal's p."}, "notes": ["Our DFT code projects the states on free atoms' orbitals, made orthogonal by Löwdin's method, and our own script averages over energy, so counts and shares are approximate.", "A shell's centre is the mean energy of the middle 80% of its filled states, over all its element's atoms, and its marks are the means around their 10% and 90% points. Its count includes its share of the bonds, so a formally empty shell has one too.", "Energies are from the valence-band top, and states are counted down to −12 eV, or −17 for Pu 6d, Br 4p and Cl 3p. A shell may have gaps between its marks, so its centre is a mean and needn't be a level. Weight in a distant band can pull a mark far out, and the centre too.", "In reality the 5f states of Pu are much changed by spin–orbit coupling and by correlation, which are left out, so their figures are only a rough guide.", "The shares of the highest filled and the lowest empty state are means over any states that are degenerate with them. Those within 0.3 eV can differ, since a flatter band nearby can outweigh that state.", "The rest of the states lies in shells that aren't named, such as most elements' outer s, or in no orbital, as between the atoms. Most metals' empty p shells aren't projected on, so their neighbours' counts and shares take in part of that weight.", "The d shell of Pu is wide enough to take in part of the neighbours' states, so its weight in the filled states can be too high.", "These states are calculated without spin–orbit coupling, which would split Br 4p, and could mix or swap the make-up of the band edges.", "The remaining notes are on the crystal's structure and ground state.", "A partly filled 5f shell has several states in r²SCAN, and a calculation can end in one that is up to 0.1 eV per atom above the lowest, with another gap and another ranking of the magnetic orders.", "r²SCAN puts the filled 5f levels of plutonium too high and the empty ones too low, so the real gap may be much wider than r²SCAN's, as it was by 1.5 to 2 eV in our tests of three dioxides.", "With spin–orbit coupling a gap in r²SCAN+rVV10 is usually too narrow, so it needn't be nearer the real one than the gap without.", "r²SCAN+rVV10 can choose the wrong magnetic order, or give one to a crystal that really has none."], "caution": "The crystal's structure or ground state is in some doubt; see the notes after the results.", "values": {"filled_shells": {"Pu 6d": {"electrons_per_atom": 2.1, "centre_eV": null, "lower_mark_eV": null, "upper_mark_eV": -2.7}, "Pu 5f": {"electrons_per_atom": 5.0, "centre_eV": -2.05, "lower_mark_eV": -3.3, "upper_mark_eV": -1.2}, "Br 4p": {"electrons_per_atom": 5.0, "centre_eV": -2.07, "lower_mark_eV": -4.9, "upper_mark_eV": -0.3}, "Cl 3p": {"electrons_per_atom": 5.2, "centre_eV": -3.13, "lower_mark_eV": -4.5, "upper_mark_eV": -1.9}}, "shares_within_0.3_eV_of_the_valence_band_top_percent": {"Br 4p": 97, "Cl 3p": 1, "Pu 5f": 1}, "shares_within_0.3_eV_of_the_conduction_band_bottom_percent": {"Pu 5f": 77, "Cl 3p": 18, "Br 4p": 3, "the rest": 1}, "shares_of_the_highest_filled_state_percent": {"Br 4p": 99, "Cl 3p": 1}, "shares_of_the_lowest_empty_state_percent": {"Pu 5f": 80, "Cl 3p": 18, "the rest": 2}, "other_spins_edge_below_the_valence_band_top_eV": 0.03, "other_spins_edge_above_the_conduction_band_bottom_eV": 1.22, "top_and_bottom_have_opposite_spins": false}, "structure": {"cell": {"a": 11.49, "b": 4.153, "c": 10.41, "beta": 120.34}, "sites": [["Pu", "2a", 0, 0, 0], ["Br", "4i", 0.0545, 0, 0.4319], ["Cl", "4i", 0.2026, 0, 0.2562], ["Cl", "4i", 0.3982, 0, 0.0751]], "relaxed_in": "r²SCAN+rVV10", "starting_structure": "a calculated one from the Alexandria database"}, "ground_state": {"method": "r²SCAN+rVV10", "program": "our DFT code", "energy_above_hull_meV_per_atom": 74, "magnetic_order": "ferromagnetic", "kind_of_order_is_decided_in_this_method": false}, "notes_on_the_results": {"notes": ["Part of Pu 6d lies far down, among the s bands, which pull its lower mark down to −15.5 eV, and can pull its centre too, which comes out at −6.47 eV, so neither is given as a value.", "The remaining notes are on the crystal's structure and ground state.", "The crystal's relaxation moved far from the starting structure.", "The ground state's moments on plutonium are the spins alone, without the orbital moments that spin–orbit coupling brings. The real moments on plutonium, and their order, may be quite different, or they may vanish.", "The magnetic order is undecided, since the lowest states are too close to rank with confidence."]}, "run_times": {"this_property": ["Our DFT code, r²SCAN+rVV10 single point with density of states (7 atoms, 8×8×8 k-mesh, 15×15×15 k-mesh for the density of states, spin-polarised): 3.5 min on 16 vCPUs (Intel Xeon)."]}}